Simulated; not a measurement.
{"material": "amorphous Ge₃₀Ga₇Te₆₃", "family": "selector and phase-change alloys", "design": {"base": "Te", "second": "Ge", "second_percent": 30, "third": "Ga", "third_percent": 7, "fourth": null, "fourth_percent": 0}, "nominal_atomic_percent": {"Ga": 7.0, "Ge": 30.0, "Te": 63.0}, "method": "One cell of this glass, which learned potentials quenched from the melt and DFT then relaxed. One cell's values scatter about the glass's. The melts were cooled under a load, which was chosen to bring six trial glasses near their measured densities. So fast a quench leaves more disorder than a real glass has, and the composition may really crystallise or unmix. VASP then calculated the cells in r²SCAN+rVV10 at one k-point, without spin. A cell counts as relaxed if no force is over 0.15 eV/Å. A learned potential proposes how the ions follow a strain or a field, and directions in which it slides are pinned. That can leave one cell's modulus a fifth too high. The moduli are Voigt's averages, an upper bound. Neighbours are counted within 0.4 Å of the sum of their covalent radii but not across four-membered rings, and their means are over the atoms. The mean bond length averages each kind of bond's median. The formation energy is from the elements' crystals and molecules, whose runs had their own cutoff and k-meshes, with no correction. The electrons' responses are plain r²SCAN's. The spectrum is of independent electrons on a finer mesh, with the empty bands raised by HSE06's shift. Tauc's line is fitted where α is 100,000 to 400,000 per cm. The index is at 1550 nm, from that spectrum alone. The index leaves out the defects' absorption, below the Tauc gap or under 0.25 eV in r²SCAN. A nearly gapless cell's index can be a fifth from the others'.", "check_against_measurements": {"summary": "Against measurements on chalcogenide films and glasses, this method's mean error, and its root-mean-square error in a change, were: density 3% low and 4% (32 cases, and 1 with no value); Young's modulus 14% low and 20% (32 cases); index 7% high and 11% (18 cases); dielectric constant κ 4% high and 24% (8 cases, and 2 with no value); Tauc gap 22% low and 29% (27 cases). Over amorphous materials of all sorts, they were 1% high and 2% for 50 bond lengths, and 1% high and 13% for 53 coordination numbers. Between like materials the Tauc gap did no better than predicting no change. There were too few cases to judge dielectric constant κ. No formation energy or thermal conductivity was compared.", "properties": {"density": {"bar": "met", "least_change_taken_as_resolved": "10%"}, "Young's modulus": {"bar": "missed, with an error in a change of 20%, against a bar of 13% and 44% for predicting no change", "least_change_taken_as_resolved": "22%"}, "refractive index": {"bar": "missed, with an error in a change of 11%, against a bar of 3.5% and 22% for predicting no change", "least_change_taken_as_resolved": "13%"}, "mean bond length": {"bar": "missed, with an error in a change of 2.7% among films, against a bar of 2% and 22% for predicting no change", "least_change_taken_as_resolved": "4%"}, "mean coordination number": {"bar": "missed, with an error in a change of 13% (15% among films), against a bar of 10% and 69% for predicting no change", "least_change_taken_as_resolved": "17%"}}, "failed": {"Tauc gap, between like materials": "an error in a change of 29%, against a bar of 9% and 24% for predicting no change"}}, "atoms_in_the_cell": {"Ga": 8, "Ge": 30, "Te": 64}, "density_g_per_cm3": 5.466, "youngs_modulus_gpa": 26.148, "mean_coordination": 2.863, "mean_bond_length_angstrom": 2.73, "formation_energy_ev_per_atom": 0.002, "bulk_modulus_gpa": 19.52, "shear_modulus_gpa": 10.24, "failures": [], "structure_from_the_learned_potential": {"cubic_cell_side_angstrom": 14.809, "positions_angstrom": {"Ga": [[0.503, 7.239, 13.951], [7.269, 3.975, 5.624], [12.081, 6.805, 1.436], [6.532, 0.938, 13.79], [0.96, 4.397, 10.349], [8.063, 12.364, 4.008], [3.94, 2.26, 8.626], [2.825, 13.492, 10.238]], "Ge": [[4.491, 6.101, 4.625], [8.909, 3.9, 12.054], [12.738, 9.987, 14.668], [14.523, 14.196, 2.843], [14.13, 5.1, 13.557], [1.967, 10.457, 13.26], [9.082, 10.106, 9.92], [11.01, 14.407, 8.966], [6.99, 14.045, 10.12], [2.633, 13.667, 14.737], [0.255, 3.626, 4.511], [8.958, 13.071, 13.149], [8.018, 5.897, 2.796], [7.064, 1.522, 2.95], [14.009, 0.666, 11.388], [1.847, 9.656, 6.136], [5.788, 4.381, 13.895], [10.023, 9.325, 3.463], [1.306, 6.992, 3.097], [11.238, 3.005, 11.698], [3.35, 11.275, 2.521], [7.019, 0.296, 7.442], [13.775, 0.892, 6.967], [14.425, 12.163, 8.485], [6.935, 10.738, 6.997], [6.141, 9.338, 12.196], [11.21, 12.957, 1.52], [3.158, 1.37, 2.26], [3.446, 9.647, 9.194], [4.904, 7.679, 0.526]], "Te": [[0.867, 0.769, 0.8], [7.134, 6.606, 5.365], [1.333, 2.728, 8.291], [1.695, 4.469, 2.543], [12.208, 5.57, 11.82], [8.542, 4.124, 14.696], [3.713, 1.048, 10.906], [0.763, 9.745, 8.687], [0.088, 7.844, 5.281], [14.458, 8.189, 1.469], [7.981, 9.271, 1.825], [5.272, 4.506, 8.694], [4.142, 8.613, 6.873], [6.204, 13.36, 12.868], [2.335, 11.916, 4.932], [13.179, 11.502, 6.34], [8.669, 12.347, 8.627], [3.57, 8.291, 3.053], [3.424, 8.05, 11.298], [11.509, 9.155, 9.741], [0.849, 3.183, 12.6], [11.83, 2.723, 6.356], [9.47, 10.714, 5.641], [8.536, 6.182, 10.783], [7.253, 8.673, 8.754], [4.517, 0.669, 6.61], [8.601, 12.951, 1.418], [1.25, 12.863, 12.214], [12.755, 12.876, 10.414], [13.737, 5.777, 9.518], [4.321, 1.999, 14.661], [7.082, 7.06, 13.362], [6.621, 2.67, 11.716], [12.55, 3.664, 3.879], [12.015, 0.406, 2.485], [12.05, 12.499, 13.898], [5.445, 4.896, 2.343], [8.736, 1.256, 0.44], [4.778, 11.806, 9.691], [1.114, 11.56, 0.856], [12.189, 1.232, 13.355], [12.526, 4.331, 0.643], [12.458, 2.062, 9.539], [8.812, 10.412, 12.477], [14.379, 9.173, 12.437], [6.222, 10.477, 3.705], [2.938, 6.277, 14.095], [12.085, 10.835, 2.809], [1.502, 13.798, 7.993], [10.044, 5.338, 8.336], [8.953, 3.401, 3.699], [0.947, 5.062, 6.67], [5.017, 2.915, 4.566], [7.762, 2.854, 7.927], [11.94, 13.949, 6.022], [2.845, 6.031, 9.416], [11.063, 6.966, 3.885], [5.018, 10.228, 14.508], [11.094, 7.75, 7.459], [4.473, 13.811, 2.334], [0.763, 1.066, 4.845], [8.234, 14.802, 4.98], [9.343, 0.141, 11.162], [10.678, 8.213, 14.565]]}}, "structure_relaxed_by_dft": {"cubic_cell_side_angstrom": 14.906, "positions_angstrom": {"Ga": [[0.577, 7.403, 14.074], [7.28, 3.88, 5.833], [12.279, 6.887, 1.417], [6.593, 1.023, 14.177], [1.034, 4.41, 10.373], [8.111, 12.317, 4.047], [3.872, 2.228, 8.574], [2.812, 13.602, 10.315]], "Ge": [[4.759, 6.191, 5.045], [9.089, 4.043, 12.515], [12.954, 10.034, 14.711], [14.6, 14.255, 2.853], [14.346, 5.247, 13.593], [1.843, 10.711, 13.07], [9.143, 10.271, 9.934], [10.727, 14.501, 8.817], [6.537, 14.085, 10.492], [2.57, 13.887, 14.657], [0.281, 3.566, 4.459], [8.94, 13.33, 13.149], [8.192, 5.991, 3.174], [7.014, 1.556, 3.05], [13.852, 0.518, 11.056], [2.231, 9.697, 5.406], [6.146, 4.533, 14.431], [10.323, 9.41, 3.493], [1.265, 6.876, 3.058], [11.349, 3.072, 11.826], [3.453, 11.018, 2.032], [6.701, 0.045, 7.38], [13.579, 0.932, 6.983], [14.538, 12.209, 8.489], [7.014, 10.622, 6.981], [6.11, 9.392, 12.168], [11.405, 12.94, 1.438], [3.283, 1.232, 2.534], [3.113, 9.772, 9.208], [4.82, 7.898, 0.409]], "Te": [[0.99, 0.88, 0.986], [7.404, 6.513, 5.849], [1.258, 2.59, 8.444], [1.656, 4.375, 2.368], [12.427, 5.652, 11.821], [8.834, 4.198, 0.234], [4.165, 0.91, 10.826], [0.517, 9.742, 8.732], [0.324, 7.651, 5.382], [14.621, 8.324, 1.511], [8.499, 9.39, 1.612], [5.317, 4.405, 8.797], [4.154, 8.745, 7.016], [6.142, 13.556, 13.216], [3.16, 12.335, 4.349], [13.569, 11.785, 6.146], [8.576, 12.415, 8.566], [3.446, 8.437, 3.198], [3.351, 8.068, 11.232], [11.551, 9.237, 9.68], [0.943, 3.305, 12.688], [11.997, 3.078, 6.415], [9.619, 10.725, 5.679], [8.433, 6.154, 10.996], [7.281, 8.735, 8.984], [4.334, 0.809, 6.385], [8.726, 12.904, 1.425], [1.071, 13.247, 12.256], [12.583, 12.996, 10.209], [13.895, 5.763, 9.484], [4.454, 2.167, 0.239], [6.928, 7.3, 13.744], [6.767, 2.865, 12.21], [12.674, 3.709, 3.845], [12.121, 0.345, 2.369], [12.159, 12.47, 13.892], [5.562, 5.352, 2.531], [8.764, 0.953, 0.845], [4.656, 11.755, 9.929], [1.173, 11.704, 0.702], [12.322, 1.142, 13.254], [12.76, 4.446, 0.569], [12.154, 2.12, 9.53], [8.708, 10.618, 12.471], [14.442, 9.24, 12.471], [6.437, 10.381, 3.485], [2.943, 6.308, 14.31], [12.386, 10.93, 2.83], [1.581, 13.796, 8.029], [10.012, 5.216, 8.882], [8.952, 3.371, 3.854], [1.061, 4.931, 6.682], [4.886, 3.297, 4.695], [7.726, 2.496, 8.009], [11.857, 13.941, 6.048], [2.938, 6.02, 9.355], [11.346, 7.034, 3.893], [4.841, 10.41, 14.482], [10.871, 7.597, 7.642], [4.618, 13.76, 2.279], [0.572, 0.963, 4.95], [8.168, 14.775, 5.049], [8.975, 0.28, 11.12], [10.855, 8.287, 14.625]]}}, "run_times": ["melt and quench on a learned NEP in LAMMPS, and an anneal on PET-MAD-S 1.6, 6 runs (98 to 102 atoms): 800 to 1,573 s each on 4 vCPUs (AMD EPYC, Intel Xeon).", "r²SCAN+rVV10 relaxation in VASP, 6 runs (98 to 102 atoms): 665 to 1,863 s each on 16 vCPUs (AMD EPYC, Intel Xeon).", "r²SCAN response to a field in VASP (98 atoms): 4,571 s on 16 vCPUs (AMD EPYC).", "r²SCAN+rVV10 force constants in VASP (98 atoms): 687 s on 16 vCPUs (Intel Xeon).", "r²SCAN+rVV10 elastic constants in VASP, 6 runs (98 to 102 atoms): 804 to 1,192 s each on 16 vCPUs (AMD EPYC, Intel Xeon).", "HSE06 levels in VASP, 4 runs (98 to 102 atoms): 220 to 359 s each on 16 vCPUs (AMD EPYC).", "r²SCAN optical spectrum in VASP, 4 runs (98 to 102 atoms): 571 to 780 s each on 16 vCPUs (AMD EPYC, Intel Xeon).", "r²SCAN response to a field in VASP, with no result, 3 runs: 58 to 108 s each on 16 vCPUs (AMD EPYC, Intel Xeon)."]}